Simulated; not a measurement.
{"formula": "Al3AsTe3", "space_group": "Cm", "property": "electric field gradients and quadrupole couplings", "method": {"name": "r²SCAN+rVV10", "program": "dft", "known_error": "In our tests on 74 crystals, 83 quadrupole couplings of various elements lay typically 10% from the measured ones, and within 25% four times in five, though small ones can be far off."}, "notes": ["The gradients are for atoms at rest. Vzz is the tensor's principal value of largest size. A coupling is the size of eQVzz/h, for the isotope's tabulated quadrupole moment Q (Stone, IAEA, INDC(NDS)-0833, 2021). A site's number counts its element's sites in the structure's order.", "Spin–orbit coupling is left out, which can move the gradients at and beside Te. In our tests it moved some heavy elements' by next to nothing, and Bi's in Bi₂Se₃ by over half.", "The remaining notes are on the crystal's structure and ground state.", "Without spin–orbit coupling, a narrow gap in r²SCAN+rVV10 of a compound of Sb, Te, Hg or Tl can be too wide as well as too narrow."], "caution": "Some of these results are doubtful; see the notes after them.", "structure": {"cell": {"a": 13.712, "b": 4.106, "c": 7.215, "beta": 99.01}, "sites": [["Al", "2a", 0, 0, 0], ["Al", "2a", 0.2459, 0, 0.7811], ["Al", "2a", 0.4973, 0, 0.5325], ["As", "2a", 0.4299, 0, 0.8302], ["Te", "2a", 0.1869, 0, 0.0964], ["Te", "2a", 0.6904, 0, 0.554], ["Te", "2a", 0.9228, 0, 0.3243]], "relaxed_in": "r²SCAN+rVV10", "starting_structure": "a guess, made by putting other elements into a known structure and scaling its cell"}, "values": {"sites": {"Al1": {"Vzz_1e21_V_per_m2": 1.99, "asymmetry": 0.64, "isotope": "27Al", "quadrupole_coupling_size_MHz": 7.04, "highest_NQR_line_MHz": 1.98}, "Al2": {"Vzz_1e21_V_per_m2": -1.66, "asymmetry": 0.36, "isotope": "27Al", "quadrupole_coupling_size_MHz": 5.89, "highest_NQR_line_MHz": 1.72}, "Al3": {"Vzz_1e21_V_per_m2": -1.17, "asymmetry": 0.46, "isotope": "27Al", "quadrupole_coupling_size_MHz": 4.15, "highest_NQR_line_MHz": 1.2}, "As": {"Vzz_1e21_V_per_m2": -1.73, "asymmetry": 0.89, "Vzz_axis": "at 79° to its shortest bond (to Al)", "isotope": "75As", "quadrupole_coupling_size_MHz": 13.0, "highest_NQR_line_MHz": 7.33}, "Te1": {"Vzz_1e21_V_per_m2": -41.3, "asymmetry": 0.41}, "Te2": {"Vzz_1e21_V_per_m2": -21.4, "asymmetry": 0.27}, "Te3": {"Vzz_1e21_V_per_m2": -25.6, "asymmetry": 0.09}}}, "ground_state": {"method": "r²SCAN+rVV10", "program": "dft", "energy_above_hull_meV_per_atom": 23, "magnetic_order": "none"}, "notes_on_the_results": {"notes": ["By Löwdin's projections, As's p orbital along the axis of Vzz holds 1.30 electrons, and the two across it 1.29 each on average. These counts move charge from anions to cations, so they compare only between sites with like neighbours, and to about 0.03 electron. In our tests an imbalance of under 0.2 electron followed the gradient poorly.", "Where the asymmetry is near 1, Vzz's sign and axis say little.", "The remaining notes are on the crystal's structure and ground state.", "Another structure of this formula, one built by analogy in space group Pmn2_1, lies 7 meV per atom below the crystal."]}, "run_times": {"this_property": ["r²SCAN+rVV10 single point with electric field gradients (7 atoms, 200 k-points): 31 s on 4 vCPUs (AMD EPYC).", "r²SCAN+rVV10 single point (7 atoms, 200 k-points): 31 s on 4 vCPUs (AMD EPYC).", "Together these used 4.1 vCPU-minutes."]}}